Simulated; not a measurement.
{"formula": "Ba6PtAg3", "space_group": "P2_1/c", "property": "relaxed structure and formation energy", "method": {"name": "r²SCAN", "program": "our DFT code", "known_error": "On alloys and other crystals with few anions or none in our tests, it missed measured formation enthalpies by 0.05 eV per atom and volumes by 1.5% on average. Its competing phases and elements may have used any of our builds. Put on one zero, their energies agreed within 0.13 meV per atom in nine of ten, but about one magnetic run in fifty ended in another state."}, "notes": ["The values with spin–orbit coupling rest on a further run, with no atom moved. All the others leave it out. In our tests on six compounds, our DFT code and VASP differed by 0.01 eV per atom on average in the coupling's effect on the formation energy.", "The hull is built from a list of measured and predicted phases of these elements, in the same method. Most of those were relaxed by a learned potential and then loosely by DFT, which in a few left the potential's cell as it was.", "In our tests the cohesive energies of 22 transition metals missed by 0.4 eV per atom on average, and a compound carries its elements' errors in proportion.", "The states at the Fermi level are averaged over about 0.1 eV.", "A label such as Ba1 counts that element's sites, in the structure's order.", "The formation energy is relative to bcc Ba, fcc Pt and fcc Ag.", "Our list of phases has no other structure of this formula, so none was compared."], "values": {"formation_energy_eV_per_atom": -0.341, "energy_above_hull_meV_per_atom": 50, "cohesive_energy_eV_per_atom": 2.99, "band_gap_eV": 0.0, "states_at_fermi_level_per_eV_per_atom": 0.66, "unenhanced_sommerfeld_coefficient_mJ_per_K2_per_mol_of_atoms": 1.57, "density_g_per_cm3": 5.23, "volume_Å3_per_atom": 42.66, "magnetic_order": "none", "formation_energy_with_spin_orbit_eV_per_atom": -0.327, "band_gap_with_spin_orbit_eV": 0.0, "states_at_fermi_level_with_spin_orbit_per_eV_per_atom": 0.67, "dimensions_of_bonding": 3, "is_polar": false, "nearest_neighbours_Å": {"Ba–Pt": 3.09, "Ba–Ag": 3.29}, "neighbours": {"Ba1": "1 Pt at 3.12 Å and 3 Ag (1 at 3.36, 1 at 3.45 and 1 at 3.52 Å)", "Ba2": "1 Pt at 3.17 Å, 4 Ag (3 at 3.29 to 3.58 and 1 at 4.40 Å) and 5 Ba at 4.32 to 4.47 Å", "Ba3": "1 Pt at 3.09 Å and 4 Ag (3 at 3.35 to 3.63 and 1 at 4.14 Å)", "Pt": "6 Ba (2 at 3.09, 2 at 3.12 and 2 at 3.17 Å) [octahedron]", "Ag1": "6 Ba (2 at 3.29, 2 at 3.35 and 2 at 3.36 Å) [octahedron, angles 87 to 93°]", "Ag2": "8 Ba (6 at 3.45 to 3.63 and 2 at 4.14 to 4.40 Å)"}, "lowest_mixture_of_other_formulas": [{"formula": "BaAg", "space_group": "Pnma", "share_of_atoms": 0.6, "formation_energy_eV_per_atom": -0.267, "structure_is_from": "the Materials Project"}, {"formula": "Ba3Pt", "space_group": "R-3", "share_of_atoms": 0.4, "formation_energy_eV_per_atom": -0.579, "structure_is_from": "our own calculations"}], "energy_above_that_mixture_meV_per_atom": 50}, "structure": {"cell": {"a": 8.072, "b": 8.857, "c": 14.214, "beta": 122.9}, "sites": [["Ba", "4e", 0.0935, 0.0452, 0.2418], ["Ba", "4e", 0.2367, 0.6908, 0.0727], ["Ba", "4e", 0.3813, 0.1718, 0.0663], ["Pt", "2a", 0, 0, 0], ["Ag", "2d", 0.5, 0, 0.5], ["Ag", "4e", 0.3068, 0.1103, 0.757]], "relaxed_in": "r²SCAN", "before_relaxation": {"source": "a calculated one from the Alexandria database", "space_group": "P2_1/c", "cell": {"a": 8.095, "b": 8.949, "c": 14.272, "beta": 122.72}, "sites": [["Ba", "4e", 0.0914, 0.0449, 0.2424], ["Ba", "4e", 0.2328, 0.6903, 0.0722], ["Ba", "4e", 0.3837, 0.1713, 0.0655], ["Pt", "2a", 0, 0, 0], ["Ag", "2d", 0.5, 0, 0.5], ["Ag", "4e", 0.3095, 0.1123, 0.7574]]}}, "notes_on_the_results": {"notes": ["DFT reaches this structure both by itself and after a learned potential has taken the relaxation's first steps. No distortion of lower symmetry was looked for, except any that an order of spins or orbitals brings, so the crystal may be unstable against one.", "No lower state came from starting with parallel or opposed spins. The relaxation ended with a net 0.51 μB in its cell of 20 atoms, which counts as only a trace, so the final run had no spin."]}, "run_times": {"relaxation_and_ground_state": ["The learned potential PET-MAD, first guess at the structure, which DFT may not use (20 atoms): 16 s on 4 vCPUs (AMD EPYC).", "Our DFT code, r²SCAN single point, 2 runs (20 atoms, 12 k-points, spin-polarised): 84 s each on 4 vCPUs (Intel Xeon).", "Our DFT code, r²SCAN single point, 11 runs (20 atoms, 40 k-points, light settings): from 8 s to 2.3 min (spin-polarised) on 16 vCPUs, summing to 9.6 min.", "Our DFT code, r²SCAN relaxation, 3 runs (20 atoms): from 42 s (120 k-points, 2 steps) to 3.3 min (60 k-points, spin-polarised, 6 steps) on 16 vCPUs (Intel Xeon), summing to 5.2 min.", "Our DFT code, r²SCAN single point with band energies (20 atoms, 60 k-points, bands at 113 k-points): 78 s on 16 vCPUs (Intel Xeon).", "Our DFT code, r²SCAN single point with density of states (20 atoms, 24 k-points, 192-point k-mesh for the density of states): 28 s on 16 vCPUs (AMD EPYC).", "Our DFT code, r²SCAN+SOC single point with density of states (20 atoms, 24 k-points, 192-point k-mesh for the density of states): 2.3 min on 16 vCPUs (Intel Xeon).", "Together these used 5.2 vCPU-hours."]}}